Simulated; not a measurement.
{"formula": "Y3Mg2Au3In", "space_group": "Amm2", "property": "surface energy and work function", "of": {"face": "(0 1 1)", "terminations": ["YMg, with Au at 0.12 Å beneath it as cut", "In, with Au at 0.57 Å beneath it as cut"]}, "method": {"name": "r²SCAN on a slab", "program": "dft", "known_error": "In our r²SCAN tests, work functions were 0.2 eV too low on average and up to 0.7 (37 faces of 16 crystals), and five elements' mean surface energies within 21% of measurement; compounds' are untested."}, "notes": ["The surface stress is rough: in our test on one face of a metal, it went from 0.8 to 1.9 N/m with the mesh and the thickness.", "The cut breaks 9.7 Y–Au (3.09 to 3.16 Å), 6.5 Au–In (2.88 Å), 6.5 Mg–In (3.30 Å), 6.5 Y–In (3.36 Å), 6.5 Y–Mg (3.40 Å) and 3.2 Mg–Au (2.89 Å) bonds per nm², for the two new faces together.", "The slab's two sides differ, so its energy and stress are their means, and any pair of numbers is in the order of the terminations.", "The slab is bare and stoichiometric. A learned potential (PET-OMat) chose its cut and starting positions, from which r²SCAN relaxed it, with its middle held. A reconstruction may have been missed, and no other thickness was tried.", "The values leave out spin–orbit coupling."], "structure": {"cell": {"a": 4.048, "b": 13.144, "c": 7.668}, "sites": [["Y", "2a", 0, 0, 0], ["Y", "4d", 0, 0.2027, 0.3788], ["Mg", "4e", 0.5, 0.1241, 0.7093], ["Au", "2a", 0, 0, 0.6012], ["Au", "4e", 0.5, 0.1699, 0.0791], ["In", "2b", 0.5, 0, 0.3348]], "relaxed_in": "r²SCAN", "starting_structure": "a guess, made by putting other elements into another crystal's structure, and relaxing or resizing it with learned potentials", "slab": {"atoms": 18, "thickness_A": 13.2, "surface_cell": {"a": 4.05, "b": 7.61, "gamma": 90.0}}}, "values": {"mean_surface_energy_J_per_m2": 1.24, "work_function_eV": [3.54, 4.19], "mean_tensile_surface_stress_averaged_over_directions_N_per_m": 0.7, "outer_atoms_move_out_from_slab_middle_A": [{"Y": -0.22, "Mg": 0.12}, {"In": 0.04}]}, "ground_state": {"method": "r²SCAN", "program": "dft", "energy_above_hull_meV_per_atom": 0, "magnetic_order": "none"}, "notes_on_the_results": {"notes": ["Another cut of this face gives 1.21 J/m², as the mean of its two sides."]}, "run_times": {"this_property": ["The learned potential PET-OMat, first guess at the structure, which DFT may not use (9 atoms): 11 s on 4 vCPUs (AMD EPYC).", "The learned potential PET-OMat, screening and relaxations of candidate slabs, 3 runs (at most 112 atoms): from 30 s (1 face) to 3.2 min (12 faces) on 16 vCPUs, summing to 4.8 min.", "r²SCAN relaxation in a fixed cell, 6 runs (cell with vacuum): from 34 s (18 atoms, 45 k-points, 4 steps) to 12 min (72 atoms, 15 k-points, 6 steps) on 16 vCPUs (Intel Xeon), summing to 20 min.", "r²SCAN single point, 11 runs: from 41 s (9 atoms, 1,120 k-points) to 7.7 min (72 atoms, 28 k-points, cell with vacuum) on 16 vCPUs (Intel Xeon), summing to 26 min.", "Together these used 13 vCPU-hours.", "These runs were for 6 cuts of its faces together."]}}